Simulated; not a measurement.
{"formula": "Rb2KTlBr6", "space_group": "P2_1/c", "property": "orbital make-up of the electronic states", "method": {"name": "r²SCAN+rVV10, with Löwdin's projections of the states", "program": "our DFT code", "known_error": "In our tests on 61 crystals, our DFT code and VASP agreed within 0.05 eV on a centre and 1 point on a share nine times in ten, but another choice of orbitals often changes a share by 10 to 60% of itself, and typically moves a centre by 0.1 eV, or by 0.3 for an early metal's d and 0.7 for a metal's p."}, "notes": ["Our DFT code projects the states on free atoms' orbitals, made orthogonal by Löwdin's method, and our own script averages over energy, so counts and shares are approximate.", "A shell's centre is the mean energy of the middle 80% of its filled states, over all its element's atoms, and its marks are the means around their 10% and 90% points. Its count includes its share of the bonds, so a formally empty shell has one too.", "Energies are from the valence-band top, and states are counted down to −17 eV. A shell may have gaps between its marks, so its centre is a mean and needn't be a level. Weight in a distant band can pull a mark far out, and the centre too.", "The shares of the highest filled and the lowest empty state are means over any states that are degenerate with them. Those within 0.3 eV can differ, since a flatter band nearby can outweigh that state.", "The rest of the states lies in shells that aren't named, such as most elements' outer s, or in no orbital, as between the atoms. Most metals' empty p shells aren't projected on, so their neighbours' counts and shares take in part of that weight.", "These states are calculated without spin–orbit coupling, which would split Br 4p, Rb 4p and Tl 6p.", "The remaining notes are on the crystal's structure and ground state.", "The gap of a halide in r²SCAN+rVV10 is typically 25 to 35% too narrow, by our tests."], "structure": {"cell": {"a": 7.6, "b": 8.391, "c": 13.571, "beta": 123.8}, "sites": [["Rb", "4e", 0.2172, 0.091, 0.7544], ["K", "2a", 0, 0, 0], ["Tl", "2d", 0.5, 0, 0.5], ["Br", "4e", 0.1473, 0.168, 0.4507], ["Br", "4e", 0.2844, 0.7116, 0.4471], ["Br", "4e", 0.3749, 0.0254, 0.268]], "relaxed_in": "r²SCAN+rVV10", "starting_structure": "a calculated one from the Alexandria database"}, "values": {"filled_shells": {"Rb 4p": {"electrons_per_atom": 6.0, "centre_eV": -8.78, "lower_mark_eV": -8.8, "upper_mark_eV": -8.7}, "K 3p": {"electrons_per_atom": 6.0, "centre_eV": -11.64, "lower_mark_eV": -11.8, "upper_mark_eV": -11.6}, "Tl 6s": {"electrons_per_atom": 1.1, "centre_eV": -5.18, "lower_mark_eV": -10.2, "upper_mark_eV": -5.0}, "Tl 6p": {"electrons_per_atom": 1.4, "centre_eV": null, "lower_mark_eV": null, "upper_mark_eV": -1.9}, "Br 4p": {"electrons_per_atom": 5.5, "centre_eV": -0.72, "lower_mark_eV": -2.2, "upper_mark_eV": -0.1}}, "shares_within_0.3_eV_of_the_valence_band_top_percent": {"Br 4p": 99, "the rest": 1}, "shares_within_0.3_eV_of_the_conduction_band_bottom_percent": {"Br 4p": 53, "Tl 6s": 40, "the rest": 7}, "shares_of_the_highest_filled_state_percent": {"Br 4p": 99, "the rest": 1}, "shares_of_the_lowest_empty_state_percent": {"Br 4p": 46, "Tl 6s": 36, "the rest": 18}}, "ground_state": {"method": "r²SCAN+rVV10", "program": "our DFT code", "energy_above_hull_meV_per_atom": 14, "magnetic_order": "none"}, "notes_on_the_results": {"notes": ["Part of Tl 6p lies far down, among the s bands, which pull its lower mark down to −13.2 eV, and can pull its centre too, which comes out at −5.56 eV, so neither is given as a value.", "The highest energy at which Rb 4p holds most of the states is −8.72 eV, and the next band begins 3.65 eV above that. The highest energy at which K 3p holds most of the states is −11.57 eV, and the next band begins 1.35 eV above that."]}, "run_times": {"this_property": ["Our DFT code, r²SCAN+rVV10 single point with density of states (20 atoms, 36 k-points, 280-point k-mesh for the density of states): 1.9 min on 16 vCPUs (Intel Xeon)."]}}